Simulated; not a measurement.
{"formula": "Zr4Co3Ru", "space_group": "Pmmm", "property": "magnetocrystalline anisotropy and orbital moments", "method": {"name": "r²SCAN with spin–orbit coupling, in the projected form, by second variation, summed by tetrahedra", "program": "dft", "known_error": "On 20 ferromagnetic metals in our tests, given their measured structures and orders, it had the measured easy direction for 16 and the anisotropy constant within a factor of two for 10, but another order can reverse its sign. r²SCAN has no unique form for spins that can tilt. On 60 random magnets with small cells, in the DFT code but with smearing, older PAW data and coarser k-meshes, the spin–orbit part in its multicollinear form, which we trust less, differed from the projected form's by a median of 21%, and had the other sign for 6. In the projected form, second variation came within 10% of self-consistent runs for 56 of the 58 of those that had both."}, "notes": ["The anisotropy is for 0 K, and includes the dipolar energy. We haven't tested the orbital moments against measurements.", "An element's sites are numbered as they come in the structure.", "The remaining notes are on the crystal's structure and ground state.", "r²SCAN puts the magnetic metals Cr, Fe and Co too low in energy beside many of their compounds, so one that has been made can seem unstable, most of all where that element is among its competing phases.", "r²SCAN can give a metal moments that are too large, or that the real one lacks, and can choose the wrong order."], "caution": "Some of these results are doubtful; see the notes after them.", "structure": {"cell": {"a": 3.214, "b": 4.564, "c": 9.134}, "sites": [["Zr", "1a", 0, 0, 0], ["Zr", "1c", 0, 0, 0.5], ["Zr", "2r", 0, 0.5, 0.2471], ["Co", "1f", 0.5, 0.5, 0], ["Co", "2s", 0.5, 0, 0.2488], ["Ru", "1h", 0.5, 0.5, 0.5]], "relaxed_in": "r²SCAN", "starting_structure": "a calculated one from the Alexandria database"}, "values": {"anisotropy_constant_MJ_per_m3": 0.0078, "anisotropy_energy_meV_per_magnetic_atom": 0.0022, "easy_axis": "c", "hard_axis": "b", "direction_is_clear_of_the_k_point_error": false, "spin_magnetisation_T": 0.28, "orbital_moments_μB": {"spins along c": {"Zr1": -0.013, "Zr2": -0.003, "Zr3": -0.011, "Co1": 0.053, "Co2": 0.053, "Ru": 0.003}, "spins along a": {"Zr1": -0.011, "Zr2": -0.008, "Zr3": -0.01, "Co1": 0.055, "Co2": 0.052, "Ru": 0.008}}}, "ground_state": {"method": "r²SCAN", "program": "dft", "energy_above_hull_meV_per_atom": 8, "magnetic_order": "ferromagnetic"}, "notes_on_the_results": {"notes": ["Spin–orbit coupling is added to the collinear state by second variation. In r²SCAN the spin moments within atomic spheres are Zr1 −0.20, Zr2 −0.10, Zr3 −0.14, Co1 1.52, Co2 1.52, Ru 0.14 μB.", "The easiest direction comes out as c. Spins along a cost 0.0022 meV per magnetic atom more, and along b, the hardest, 0.0027. The barrier between the first two is K = 0.0078 MJ/m³, to within about 0.0060 from the k-points and how they are summed. K is too near its error, so which direction is easier isn't settled.", "In meV per magnetic atom, the energy along a less that along c is made of +0.0013 from spin–orbit coupling in second variation with smearing, +0.0033 from removing the smearing and −0.0024 from the dipolar fields between the atoms (without a sample's shape). Half the change in each element's spin–orbit energy is Zr −0.0009, Co −0.0003, Ru +0.0023. That splits what two elements cause together equally between them, and would add up to the first part if second order were exact. The shares leave out what removing the smearing adds, so they are at best a rough guide to which element causes the anisotropy.", "Orbital moments are means over a site's atoms, projected on orthogonalised (Löwdin) atomic orbitals, in second variation, and positive where parallel to the atom's spin.", "The anisotropy field 2|K|/M would be 0.070 T and the hardness 0.35, but no field, magnetic hardness or energy product is given as a value, since K's sign isn't settled.", "The dipolar part is summed over the spin density of the run without spin–orbit coupling. It leaves out each atom's field on itself, taking an atom to be all the points that lie nearest to it. With touching spheres as the atoms, it would be −0.0022 meV per magnetic atom, in place of −0.0024.", "In its projected form, r²SCAN sees the spin density only along the direction that is being tested, so a tilt of the spins away from that direction has no exchange field.", "The finest k-mesh has 2,048 points. The directions' energies are summed on it by tetrahedra, which have no smearing but converge more slowly with the k-mesh. The density, the spin and orbital moments and the elements' shares have a Gaussian smearing of 0.1 eV. The PAW data and the cutoff, of 561 eV, are the defaults of the DFT code."]}, "run_times": {"this_property": ["r²SCAN single point (8 atoms, 256 k-points, spin-polarised): 53 s on 4 vCPUs (Intel Xeon).", "NumPy and SciPy, dipolar sum over the spin density: 7 s on 4 vCPUs (Intel Xeon).", "r²SCAN single point with force-theorem magnetic anisotropy, continued from the converged state, 2 runs (8 atoms, 256 k-points, spin-polarised): 2.4 min and 6.9 min (2,048-point k-mesh for the non-self-consistent bands) on 4 vCPUs (Intel Xeon).", "Together these used 41 vCPU-minutes."]}}